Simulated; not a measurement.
{"material": "VPd₂ on Si(001)", "family": "metallic compounds on silicon and germanium", "design": {"semiconductor": "Si", "face": "(001)", "contact": "VPd2"}, "name": "VPd₂ on Si(001)", "semiconductor": "Si", "semiconductor_face": "(001)", "contact": "VPd2", "contact_structure": "relaxed from COD 1523676", "contact_space_group": "Immm", "spin": "none, so any magnetic order is left out", "terminating_element": null, "segregated_element": null, "method": "Periodic cells of alternating semiconductor and contact, each with two interfaces and its own orientation of the contact, which takes the strain. The learned potential PET-MAD chose each cell's endings and arrangement. Our DFT code then relaxed all but the semiconductor's middle in r²SCAN (PAW, 480 eV). A barrier joins r²SCAN's Fermi level to the bulk's HSE06 band edges through the electrostatic potential in that middle, with spin–orbit coupling in the valence edge. It and the interface energy are means of the cell's two interfaces. The interface energy is against the bulk semiconductor and the strained contact, whose strain energy is the learned potential's, at the chemical potentials given, which are in the middle of any range that is left free, and against the pure element for any added atoms. That with no reservoir has each cell at the potentials that favour it least, of those that the two crystals allow. A relaxation has settled once its forces are under 0.12 eV/Å and the next step promises under 0.03 eV, or once they are under 0.35 eV/Å and two steps have gained under 0.03 eV.", "check_against_measurements": {"summary": "This method failed its comparison with measurements on such contacts. Against published barriers of 12 compound contacts on Si and Ge, half of them sputtered nitrides and most with one reading, it was 0.30 eV off (root mean square). The difference between two contacts was 0.36 eV off, which is worse than the 0.26 eV of predicting none, and had the right sign in only 7 of 18 pairs that differ by 0.2 eV or more. Three of the nitrides, including the worst miss, had an amorphous layer at the interface, which the calculation lacks, but it fails without them too. SiGe and interface energies are unchecked. So these values are this method's, and aren't known to be a real contact's.", "properties": {}}, "notes": ["every interface is clean and at 0 K; the search lets the outer 3 to 4 Å of each crystal mix, which for a reactive metal can take up most or all of the contact, as that may be only 11 Å thick", "the search is short and can miss the lowest arrangement, and the barriers have no image lowering or band bending", "the k-mesh is shifted to leave out the zone's centre, so states at a band's very edge aren't sampled; a negative barrier means that the Fermi level lies in the band, and its size is rough", "VASP supplied the band edges' small steps from the k-mesh to the true extrema, and the spin–orbit shift"], "caution": "Some of these results are doubtful; see the notes after them.", "electron_barrier_eV": 0.61, "hole_barrier_eV": 0.51, "hse06_band_gap_eV": 1.12, "interface_energy_J_per_m2": -0.78, "interface_energy_with_no_reservoir_J_per_m2": -0.41, "values_are": "means over the cells", "cells_without_a_result": 0, "barrier_standard_error_eV": 0.07, "barrier_standard_error_is": "from the 0.14 eV by which such a contact's cells usually scatter", "chemical_potentials_against_the_elements_eV": {"Si": 0.0, "V": -0.42, "Pd": -0.21}, "cells": [{"contact_face": "(001)", "contact_strains_percent": [0.0, -3.8], "area_angstrom2": 59.2, "formula": "Pd51Si70V18", "electron_barrier_eV": 0.57, "hole_barrier_eV": 0.55, "interface_energy_J_per_m2": -0.65, "depth_of_the_deepest_atom_whose_bonding_differs_from_the_bulks_angstrom": 4.0, "k_mesh": [6, 4, 1], "largest_force_eV_per_angstrom": 0.085, "relaxation_settled": true, "thickest_mixed_layer_angstrom": 3.4, "contact_atoms": 69, "contact_atoms_over_3.6_angstrom_from_the_semiconductors": 32, "structure_from_the_learned_potential": {"lattice_angstrom": [[3.846, 3.846, 0.0], [-7.693, 7.693, 0.0], [-4.179, 1.207, 39.038]], "species": ["V", "V", "V", "V", "V", "V", "Pd", "Pd", "Pd", "Pd", "Pd", "Pd", "Si", "Si", "Si", "Si", "Si", "Pd", "Pd", "Pd", "Pd", "Pd", "Si", "Pd", "Si", "Pd", "Si", "Si", "Si", "Si", "Si", "Si", "Si", "Si", "Si", "Si", "Si", "Si", "Si", "Si", "Si", "Si", "Si", "Si", "Si", "Si", "Si", "Si", "Si", "Si", "Si", "Si", "Si", "Si", "Si", "Si", "Si", "Si", "Si", "Si", "Si", "Si", "Si", "Si", "Si", "Si", "Si", "Si", "Si", "Si", "Si", "Si", "Si", "Si", "Si", "Si", "Si", "Si", "Si", "Si", "Si", "Si", "Si", "Si", "Si", "Si", "Pd", "Pd", "Pd", "Pd", "Pd", "Pd", "Pd", "Pd", "Si", "Si", "Si", "Pd", "Pd", "Pd", "Pd", "Pd", "Pd", "V", "V", "V", "V", "V", "V", "Pd", "Pd", "Pd", "Pd", "Pd", "Pd", "Pd", "Pd", "Pd", "Pd", "Pd", "Pd", "V", "V", "V", "V", "V", "V", "Pd", "Pd", "Pd", "Pd", "Pd", "Pd", "Pd", "Pd", "Pd", "Pd", "Pd", "Pd"], "cartesian_positions_angstrom": [[-1.555, 6.286, -15.304], [-3.595, 4.245, -15.296], [-6.075, 6.894, -15.161], [-1.009, 1.811, -15.011], [-4.336, 8.622, -14.989], [1.047, 3.723, -14.802], [-1.924, 8.538, -13.648], [0.441, 6.104, -13.605], [-1.554, 4.277, -13.603], [-3.51, 6.238, -13.605], [1.062, 1.43, -13.379], [-4.049, 10.284, -12.979], [2.438, 4.711, -12.869], [-5.553, 7.087, -12.756], [0.323, 3.465, -12.325], [-3.622, 4.263, -12.118], [-3.454, 8.121, -11.816], [-1.549, 6.58, -11.648], [-1.896, 2.728, -11.291], [2.502, 3.87, -10.648], [-6.216, 7.975, -10.645], [-4.045, 6.123, -10.583], [-3.718, 9.729, -10.15], [-0.078, 4.711, -10.238], [0.077, 2.208, -9.976], [-0.04, 7.48, -9.431], [-2.042, 5.778, -9.159], [1.748, 5.761, -8.87], [-5.623, 5.74, -8.847], [-5.637, 9.614, -8.706], [-1.975, 3.925, -7.582], [-1.919, 7.605, -7.552], [-5.718, 7.63, -7.429], [1.918, 3.889, -7.43], [0.02, 0.006, -6.108], [-0.048, 3.851, -6.143], [-0.012, 7.69, -6.136], [-3.802, 7.686, -6.11], [0.0, 1.923, -4.76], [0.0, 5.77, -4.76], [-3.846, 5.77, -4.76], [-3.846, 9.616, -4.76], [-5.77, 5.77, -3.4], [1.923, 1.923, -3.4], [-1.923, 1.923, -3.4], [-1.923, 5.77, -3.4], [-5.77, 7.693, -2.04], [1.923, 3.846, -2.04], [-1.923, 3.846, -2.04], [-1.923, 7.693, -2.04], [0.0, 7.693, -0.68], [-3.846, 7.693, -0.68], [0.0, 0.0, -0.68], [0.0, 3.846, -0.68], [-3.846, 5.77, 0.68], [-3.846, 9.616, 0.68], [0.0, 1.923, 0.68], [0.0, 5.77, 0.68], [-1.923, 1.923, 2.04], [-1.923, 5.77, 2.04], [-1.923, 9.616, 2.04], [-5.77, 9.616, 2.04], [-1.923, 3.846, 3.4], [-1.923, 7.693, 3.4], [-5.77, 7.693, 3.4], [1.923, 3.846, 3.4], [0.0, 0.0, 4.76], [0.0, 3.846, 4.76], [-3.846, 3.846, 4.76], [-3.846, 7.693, 4.76], [0.007, 1.924, 6.15], [-0.015, 5.763, 6.108], [-3.864, 5.772, 6.14], [-3.833, 9.616, 6.098], [-1.929, 5.733, 7.473], [1.983, 1.97, 7.479], [1.887, 5.752, 7.484], [-1.966, 9.634, 7.514], [-1.899, 7.662, 8.832], [-1.941, 3.811, 8.838], [-5.714, 7.76, 8.865], [1.992, 3.867, 8.903], [0.052, 3.336, 10.128], [0.086, 0.768, 10.17], [-3.806, 7.44, 10.217], [-0.062, 7.538, 10.276], [-2.915, 9.692, 10.393], [0.699, 5.486, 11.228], [-1.834, 4.294, 11.283], [2.4, 3.235, 11.422], [-5.617, 8.1, 11.687], [-4.269, 5.632, 11.635], [-1.909, 7.189, 11.886], [-0.249, 2.08, 12.176], [-3.643, 9.309, 12.599], [-2.562, 5.423, 13.338], [1.847, 4.769, 13.289], [-7.472, 7.52, 13.827], [0.619, 6.933, 13.741], [-0.521, 4.296, 13.837], [-3.881, 7.385, 14.015], [1.818, 2.068, 14.089], [-1.7, 9.078, 14.136], [-0.749, 2.138, 15.274], [-1.447, 6.698, 15.393], [-3.846, 9.44, 15.687], [-3.196, 4.963, 15.631], [1.394, 4.266, 15.602], [-5.808, 7.46, 15.719], [1.517, 2.038, 16.84], [-3.556, 7.153, 16.883], [-0.924, 4.461, 16.684], [3.499, 3.952, 16.908], [-1.604, 9.016, 16.885], [0.912, 6.485, 16.686], [-5.804, 7.454, 18.418], [-3.18, 4.836, 18.36], [-0.713, 2.337, 18.417], [-3.901, 9.391, 18.411], [-1.266, 6.73, 18.331], [1.229, 4.262, 18.421], [-1.611, 9.009, 19.708], [0.915, 6.479, 19.716], [3.48, 3.927, 19.796], [-3.531, 7.099, 19.707], [-0.99, 4.548, 19.724], [1.542, 2.008, 19.787], [-5.764, 7.408, 21.096], [-3.197, 4.842, 21.055], [-0.757, 2.374, 21.136], [-3.847, 9.321, 21.102], [-1.275, 6.761, 21.058], [1.182, 4.308, 21.121], [-1.553, 9.005, 22.671], [0.866, 6.56, 22.788], [3.483, 3.902, 22.582], [-3.474, 7.042, 22.635], [-1.015, 4.567, 22.815], [1.498, 2.023, 22.592]]}, "structure_relaxed_in_r2scan": {"lattice_angstrom": [[3.846, 3.846, 0.0], [-7.693, 7.693, 0.0], [-4.166, 1.229, 38.997]], "species": ["V", "V", "V", "V", "V", "V", "Pd", "Pd", "Pd", "Pd", "Pd", "Pd", "Si", "Si", "Si", "Si", "Si", "Pd", "Pd", "Pd", "Pd", "Pd", "Si", "Pd", "Si", "Pd", "Si", "Si", "Si", "Si", "Si", "Si", "Si", "Si", "Si", "Si", "Si", "Si", "Si", "Si", "Si", "Si", "Si", "Si", "Si", "Si", "Si", "Si", "Si", "Si", "Si", "Si", "Si", "Si", "Si", "Si", "Si", "Si", "Si", "Si", "Si", "Si", "Si", "Si", "Si", "Si", "Si", "Si", "Si", "Si", "Si", "Si", "Si", "Si", "Si", "Si", "Si", "Si", "Si", "Si", "Si", "Si", "Si", "Si", "Si", "Si", "Pd", "Pd", "Pd", "Pd", "Pd", "Pd", "Pd", "Pd", "Si", "Si", "Si", "Pd", "Pd", "Pd", "Pd", "Pd", "Pd", "V", "V", "V", "V", "V", "V", "Pd", "Pd", "Pd", "Pd", "Pd", "Pd", "Pd", "Pd", "Pd", "Pd", "Pd", "Pd", "V", "V", "V", "V", "V", "V", "Pd", "Pd", "Pd", "Pd", "Pd", "Pd", "Pd", "Pd", "Pd", "Pd", "Pd", "Pd"], "cartesian_positions_angstrom": [[-1.569, 6.264, -15.297], [-3.606, 4.236, -15.25], [-6.062, 6.894, -15.179], [-1.045, 1.773, -15.0], [-4.358, 8.599, -14.96], [1.031, 3.713, -14.822], [-1.92, 8.566, -13.653], [0.421, 6.098, -13.584], [-1.56, 4.266, -13.605], [-3.489, 6.258, -13.575], [1.043, 1.438, -13.378], [-4.051, 10.337, -12.983], [2.381, 4.712, -12.834], [-5.542, 7.106, -12.786], [0.277, 3.438, -12.333], [-3.64, 4.281, -12.16], [-3.463, 8.148, -11.848], [-1.531, 6.614, -11.584], [-1.914, 2.774, -11.282], [2.578, 3.956, -10.59], [-6.196, 7.973, -10.673], [-4.02, 6.144, -10.564], [-3.72, 9.738, -10.157], [-0.048, 4.687, -10.239], [0.072, 2.208, -9.976], [-0.011, 7.504, -9.409], [-2.01, 5.787, -9.155], [1.763, 5.756, -8.862], [-5.636, 5.73, -8.851], [-5.639, 9.588, -8.726], [-1.966, 3.926, -7.577], [-1.92, 7.598, -7.552], [-5.713, 7.617, -7.431], [1.911, 3.869, -7.438], [0.017, 0.003, -6.114], [-0.047, 3.846, -6.138], [-0.008, 7.691, -6.134], [-3.801, 7.687, -6.106], [0.0, 1.923, -4.76], [0.0, 5.77, -4.76], [-3.846, 5.77, -4.76], [-3.846, 9.616, -4.76], [-5.77, 5.77, -3.4], [1.923, 1.923, -3.4], [-1.923, 1.923, -3.4], [-1.923, 5.77, -3.4], [-5.77, 7.693, -2.04], [1.923, 3.846, -2.04], [-1.923, 3.846, -2.04], [-1.923, 7.693, -2.04], [0.0, 7.693, -0.68], [-3.846, 7.693, -0.68], [0.0, 0.0, -0.68], [0.0, 3.846, -0.68], [-3.846, 5.77, 0.68], [-3.846, 9.616, 0.68], [0.0, 1.923, 0.68], [0.0, 5.77, 0.68], [-1.923, 1.923, 2.04], [-1.923, 5.77, 2.04], [-1.923, 9.616, 2.04], [-5.77, 9.616, 2.04], [-1.923, 3.846, 3.4], [-1.923, 7.693, 3.4], [-5.77, 7.693, 3.4], [1.923, 3.846, 3.4], [0.0, 0.0, 4.76], [0.0, 3.846, 4.76], [-3.846, 3.846, 4.76], [-3.846, 7.693, 4.76], [0.009, 1.92, 6.153], [-0.007, 5.77, 6.109], [-3.861, 5.772, 6.134], [-3.838, 9.606, 6.1], [-1.928, 5.738, 7.466], [1.981, 1.938, 7.492], [1.898, 5.748, 7.486], [-1.959, 9.624, 7.502], [-1.904, 7.668, 8.833], [-1.928, 3.825, 8.824], [-5.715, 7.712, 8.885], [2.011, 3.847, 8.872], [0.069, 3.389, 10.109], [0.066, 0.756, 10.149], [-3.809, 7.428, 10.216], [-0.04, 7.5, 10.224], [-2.956, 9.703, 10.384], [0.578, 5.482, 11.338], [-1.877, 4.252, 11.293], [2.364, 3.274, 11.451], [-5.609, 8.131, 11.649], [-4.299, 5.607, 11.619], [-1.927, 7.157, 11.807], [-0.269, 2.084, 12.13], [-3.672, 9.329, 12.631], [-2.567, 5.408, 13.319], [1.856, 4.776, 13.327], [-7.45, 7.545, 13.793], [0.66, 6.929, 13.814], [-0.526, 4.317, 13.839], [-3.865, 7.376, 13.955], [1.794, 2.12, 14.111], [-1.692, 9.074, 14.127], [-0.751, 2.137, 15.308], [-1.435, 6.727, 15.426], [-3.845, 9.427, 15.638], [-3.188, 4.983, 15.65], [1.404, 4.289, 15.636], [-5.793, 7.486, 15.674], [1.53, 2.034, 16.838], [-3.561, 7.164, 16.865], [-0.93, 4.482, 16.706], [3.518, 3.932, 16.884], [-1.616, 9.044, 16.872], [0.919, 6.498, 16.716], [-5.8, 7.456, 18.404], [-3.198, 4.854, 18.344], [-0.702, 2.329, 18.397], [-3.9, 9.392, 18.401], [-1.278, 6.748, 18.311], [1.242, 4.256, 18.396], [-1.606, 9.01, 19.704], [0.924, 6.488, 19.69], [3.48, 3.935, 19.787], [-3.525, 7.103, 19.708], [-0.992, 4.553, 19.7], [1.54, 2.013, 19.774], [-5.765, 7.412, 21.086], [-3.19, 4.844, 21.051], [-0.762, 2.378, 21.124], [-3.848, 9.323, 21.1], [-1.268, 6.758, 21.049], [1.178, 4.307, 21.101], [-1.554, 9.001, 22.642], [0.863, 6.564, 22.762], [3.49, 3.904, 22.554], [-3.481, 7.054, 22.617], [-1.012, 4.569, 22.805], [1.503, 2.023, 22.566]]}}, {"contact_face": "(001)", "contact_strains_percent": [2.0, -5.7], "area_angstrom2": 59.2, "formula": "Pd50Si77V18", "electron_barrier_eV": 0.64, "hole_barrier_eV": 0.48, "interface_energy_J_per_m2": -1.08, "rough_electron_barriers_at_the_semiconductors_upper_and_lower_faces_from_the_field_in_its_middle_eV": [0.56, 0.72], "depth_of_the_deepest_atom_whose_bonding_differs_from_the_bulks_angstrom": 4.0, "k_mesh": [4, 4, 1], "largest_force_eV_per_angstrom": 0.087, "relaxation_settled": true, "thickest_mixed_layer_angstrom": 5.6, "contact_atoms": 68, "contact_atoms_over_3.6_angstrom_from_the_semiconductors": 26, "structure_from_the_learned_potential": {"lattice_angstrom": [[7.693, 0.0, 0.0], [0.0, 7.693, 0.0], [-1.906, -0.546, 40.798]], "species": ["V", "V", "V", "V", "V", "V", "Si", "Pd", "Pd", "Pd", "Pd", "Si", "Si", "Si", "Si", "Pd", "Pd", "Pd", "Pd", "Si", "Si", "Si", "Si", "Pd", "Pd", "Pd", "Pd", "Pd", "Si", "Si", "Si", "Si", "Si", "Si", "Si", "Si", "Si", "Si", "Si", "Si", "Si", "Si", "Si", "Si", "Si", "Si", "Si", "Si", "Si", "Si", "Si", "Si", "Si", "Si", "Si", "Si", "Si", "Si", "Si", "Si", "Si", "Si", "Si", "Si", "Si", "Si", "Si", "Si", "Si", "Si", "Si", "Si", "Si", "Si", "Si", "Si", "Si", "Si", "Si", "Si", "Si", "Si", "Si", "Si", "Si", "Si", "Si", "Si", "Si", "Si", "Si", "Si", "Pd", "Pd", "Pd", "Si", "Si", "Pd", "Pd", "Pd", "Pd", "Si", "Si", "Pd", "Pd", "Pd", "Pd", "Pd", "Pd", "V", "V", "V", "V", "V", "V", "Pd", "Pd", "Pd", "Pd", "Pd", "Pd", "Pd", "Pd", "Pd", "Pd", "Pd", "Pd", "V", "V", "V", "V", "V", "V", "Pd", "Pd", "Pd", "Pd", "Pd", "Pd", "Pd", "Pd", "Pd", "Pd", "Pd", "Pd"], "cartesian_positions_angstrom": [[7.651, 1.197, -17.104], [3.915, 6.308, -17.059], [3.879, 1.196, -17.103], [7.615, 6.31, -17.058], [0.021, 3.714, -17.083], [3.816, 3.715, -17.083], [5.766, 2.438, -15.841], [5.764, 4.881, -15.611], [5.766, 0.008, -15.412], [1.916, 5.464, -15.332], [1.917, 2.174, -15.287], [3.16, 7.658, -15.106], [0.669, 7.66, -15.102], [0.123, 3.863, -14.67], [3.71, 3.865, -14.67], [4.249, 1.737, -13.679], [7.283, 1.739, -13.668], [4.142, 6.003, -13.615], [7.389, 5.999, -13.608], [5.772, 3.893, -12.851], [5.767, 7.682, -12.631], [1.922, 1.875, -12.54], [1.923, 5.844, -12.489], [3.494, 3.841, -11.91], [0.359, 3.843, -11.904], [0.453, 0.032, -11.616], [3.386, 0.034, -11.622], [5.763, 7.676, -10.254], [3.813, 5.677, -10.267], [0.041, 5.677, -10.265], [0.05, 2.032, -10.248], [3.809, 2.034, -10.248], [5.776, 2.052, -8.898], [5.773, 5.633, -8.894], [1.928, 5.772, -8.846], [1.93, 1.94, -8.827], [5.772, 7.692, -7.564], [1.925, 7.697, -7.495], [1.925, 3.859, -7.477], [5.77, 3.843, -7.406], [3.824, 3.848, -6.101], [3.855, -0.0, -6.149], [0.024, 3.848, -6.102], [-0.005, -0.0, -6.148], [3.846, 5.77, -4.76], [3.846, 1.923, -4.76], [0.0, 5.77, -4.76], [0.0, 1.923, -4.76], [5.77, 1.923, -3.4], [5.77, 5.77, -3.4], [1.923, 1.923, -3.4], [1.923, 5.77, -3.4], [5.77, 3.846, -2.04], [5.77, 7.693, -2.04], [1.923, 3.846, -2.04], [1.923, 7.693, -2.04], [0.0, 0.0, -0.68], [0.0, 3.846, -0.68], [3.846, 0.0, -0.68], [3.846, 3.846, -0.68], [0.0, 1.923, 0.68], [0.0, 5.77, 0.68], [3.846, 1.923, 0.68], [3.846, 5.77, 0.68], [1.923, 5.77, 2.04], [1.923, 1.923, 2.04], [5.77, 5.77, 2.04], [5.77, 1.923, 2.04], [1.923, 7.693, 3.4], [1.923, 3.846, 3.4], [5.77, 7.693, 3.4], [5.77, 3.846, 3.4], [3.846, 3.846, 4.76], [3.846, 0.0, 4.76], [0.0, 3.846, 4.76], [0.0, 0.0, 4.76], [3.846, 5.769, 6.125], [3.844, 1.923, 6.131], [7.692, 5.769, 6.12], [7.692, 1.922, 6.125], [5.772, 1.918, 7.485], [1.917, 1.919, 7.489], [5.769, 5.764, 7.484], [1.922, 5.764, 7.484], [5.773, 3.838, 8.858], [5.773, 7.688, 8.857], [1.914, -0.006, 8.859], [1.913, 3.84, 8.861], [7.686, 3.864, 10.271], [7.689, 7.66, 10.269], [3.844, 0.034, 10.278], [3.844, 3.793, 10.28], [2.495, 5.76, 10.752], [5.201, 5.763, 10.759], [0.004, 5.764, 11.692], [0.016, 1.915, 11.667], [3.863, 1.912, 11.735], [1.922, 0.471, 12.382], [5.804, 3.358, 12.38], [1.923, 3.355, 12.384], [5.806, 0.473, 12.386], [2.02, 5.76, 13.118], [5.695, 5.762, 13.123], [0.014, 1.915, 14.098], [3.857, 7.056, 14.148], [3.86, 4.467, 14.149], [3.86, 1.914, 14.122], [0.013, 4.476, 14.184], [0.015, 7.047, 14.186], [5.788, 0.626, 15.528], [5.788, 3.192, 15.528], [1.931, 3.194, 15.528], [1.932, 0.626, 15.531], [5.778, 5.757, 15.643], [1.944, 5.757, 15.642], [0.014, 7.044, 16.879], [3.861, 7.046, 16.874], [0.014, 1.911, 16.825], [3.86, 1.912, 16.828], [0.014, 4.473, 16.876], [3.861, 4.47, 16.871], [5.784, 0.632, 18.3], [1.939, 0.632, 18.3], [5.785, 3.191, 18.296], [1.938, 3.191, 18.297], [5.781, 5.758, 18.346], [1.941, 5.758, 18.346], [3.859, 1.912, 19.637], [0.013, 1.909, 19.632], [3.859, 4.47, 19.664], [0.013, 4.476, 19.656], [3.859, 7.037, 19.678], [0.013, 7.035, 19.664], [5.804, 0.625, 20.979], [1.915, 0.625, 20.979], [5.809, 3.195, 20.97], [1.91, 3.194, 20.97], [5.802, 5.758, 21.022], [1.918, 5.757, 21.022], [3.86, 1.918, 22.381], [0.012, 1.905, 22.509], [3.861, 4.469, 22.46], [0.013, 4.489, 22.56], [3.859, 7.04, 22.468], [0.015, 7.039, 22.551]]}, "structure_relaxed_in_r2scan": {"lattice_angstrom": [[7.693, 0.0, 0.0], [0.0, 7.693, 0.0], [-1.905, -0.557, 40.813]], "species": ["V", "V", "V", "V", "V", "V", "Si", "Pd", "Pd", "Pd", "Pd", "Si", "Si", "Si", "Si", "Pd", "Pd", "Pd", "Pd", "Si", "Si", "Si", "Si", "Pd", "Pd", "Pd", "Pd", "Pd", "Si", "Si", "Si", "Si", "Si", "Si", "Si", "Si", "Si", "Si", "Si", "Si", "Si", "Si", "Si", "Si", "Si", "Si", "Si", "Si", "Si", "Si", "Si", "Si", "Si", "Si", "Si", "Si", "Si", "Si", "Si", "Si", "Si", "Si", "Si", "Si", "Si", "Si", "Si", "Si", "Si", "Si", "Si", "Si", "Si", "Si", "Si", "Si", "Si", "Si", "Si", "Si", "Si", "Si", "Si", "Si", "Si", "Si", "Si", "Si", "Si", "Si", "Si", "Si", "Pd", "Pd", "Pd", "Si", "Si", "Pd", "Pd", "Pd", "Pd", "Si", "Si", "Pd", "Pd", "Pd", "Pd", "Pd", "Pd", "V", "V", "V", "V", "V", "V", "Pd", "Pd", "Pd", "Pd", "Pd", "Pd", "Pd", "Pd", "Pd", "Pd", "Pd", "Pd", "V", "V", "V", "V", "V", "V", "Pd", "Pd", "Pd", "Pd", "Pd", "Pd", "Pd", "Pd", "Pd", "Pd", "Pd", "Pd"], "cartesian_positions_angstrom": [[7.688, 1.163, -17.075], [3.891, 6.372, -17.023], [3.842, 1.164, -17.075], [7.64, 6.373, -17.024], [0.046, 3.737, -17.131], [3.79, 3.737, -17.13], [5.765, 2.461, -15.872], [5.765, 4.884, -15.689], [5.766, 0.056, -15.366], [1.918, 5.433, -15.342], [1.918, 2.18, -15.294], [3.165, 7.646, -15.008], [0.669, 7.646, -15.005], [0.126, 3.857, -14.711], [3.711, 3.859, -14.71], [4.257, 1.801, -13.664], [7.276, 1.801, -13.658], [4.191, 5.926, -13.603], [7.338, 5.923, -13.6], [5.769, 3.903, -12.741], [5.766, 7.686, -12.654], [1.921, 1.904, -12.533], [1.92, 5.811, -12.507], [3.509, 3.838, -11.864], [0.337, 3.839, -11.862], [0.461, 0.02, -11.678], [3.38, 0.022, -11.681], [5.765, 7.678, -10.281], [3.82, 5.683, -10.248], [0.028, 5.683, -10.246], [0.03, 2.013, -10.24], [3.819, 2.013, -10.241], [5.771, 2.059, -8.907], [5.771, 5.624, -8.906], [1.925, 5.761, -8.85], [1.925, 1.934, -8.847], [5.77, 7.69, -7.58], [1.924, 7.694, -7.503], [1.924, 3.848, -7.479], [5.77, 3.841, -7.41], [3.826, 3.847, -6.1], [3.861, -0.001, -6.159], [0.021, 3.847, -6.1], [-0.014, -0.001, -6.16], [3.846, 5.77, -4.76], [3.846, 1.923, -4.76], [0.0, 5.77, -4.76], [0.0, 1.923, -4.76], [5.77, 1.923, -3.4], [5.77, 5.77, -3.4], [1.923, 1.923, -3.4], [1.923, 5.77, -3.4], [5.77, 3.846, -2.04], [5.77, 7.693, -2.04], [1.923, 3.846, -2.04], [1.923, 7.693, -2.04], [0.0, 0.0, -0.68], [0.0, 3.846, -0.68], [3.846, 0.0, -0.68], [3.846, 3.846, -0.68], [0.0, 1.923, 0.68], [0.0, 5.77, 0.68], [3.846, 1.923, 0.68], [3.846, 5.77, 0.68], [1.923, 5.77, 2.04], [1.923, 1.923, 2.04], [5.77, 5.77, 2.04], [5.77, 1.923, 2.04], [1.923, 7.693, 3.4], [1.923, 3.846, 3.4], [5.77, 7.693, 3.4], [5.77, 3.846, 3.4], [3.846, 3.846, 4.76], [3.846, 0.0, 4.76], [0.0, 3.846, 4.76], [0.0, 0.0, 4.76], [3.845, 5.769, 6.118], [3.846, 1.923, 6.134], [7.692, 5.769, 6.104], [7.693, 1.923, 6.121], [5.777, 1.92, 7.49], [1.915, 1.92, 7.492], [5.776, 5.766, 7.464], [1.915, 5.766, 7.466], [5.77, 3.85, 8.856], [5.77, 7.681, 8.856], [1.92, -0.012, 8.857], [1.92, 3.85, 8.859], [7.689, 3.868, 10.269], [7.691, 7.66, 10.267], [3.846, 0.017, 10.275], [3.848, 3.815, 10.277], [2.477, 5.762, 10.778], [5.222, 5.763, 10.785], [0.005, 5.764, 11.725], [0.013, 1.916, 11.672], [3.86, 1.914, 11.746], [1.909, 0.481, 12.394], [5.811, 3.35, 12.389], [1.91, 3.347, 12.395], [5.811, 0.482, 12.394], [2.017, 5.761, 13.148], [5.697, 5.763, 13.151], [0.013, 1.913, 14.106], [3.858, 7.056, 14.172], [3.86, 4.462, 14.168], [3.862, 1.912, 14.128], [0.012, 4.478, 14.213], [0.014, 7.042, 14.217], [5.791, 0.662, 15.55], [5.79, 3.162, 15.549], [1.929, 3.162, 15.547], [1.93, 0.663, 15.552], [5.781, 5.757, 15.648], [1.938, 5.756, 15.646], [0.013, 7.045, 16.892], [3.859, 7.044, 16.878], [0.014, 1.91, 16.827], [3.86, 1.91, 16.834], [0.013, 4.473, 16.886], [3.859, 4.472, 16.871], [5.783, 0.631, 18.322], [1.937, 0.631, 18.322], [5.786, 3.189, 18.308], [1.934, 3.189, 18.308], [5.776, 5.757, 18.362], [1.944, 5.757, 18.362], [3.86, 1.912, 19.657], [0.013, 1.907, 19.656], [3.86, 4.472, 19.666], [0.014, 4.491, 19.677], [3.86, 7.038, 19.684], [0.014, 7.031, 19.674], [5.804, 0.627, 21.009], [1.915, 0.627, 21.009], [5.809, 3.194, 20.987], [1.911, 3.194, 20.987], [5.799, 5.758, 21.047], [1.921, 5.758, 21.047], [3.86, 1.917, 22.423], [0.013, 1.903, 22.553], [3.86, 4.48, 22.467], [0.013, 4.49, 22.571], [3.86, 7.044, 22.52], [0.014, 7.039, 22.557]]}}, {"contact_face": "(001)", "contact_strains_percent": [0.3, -4.1], "area_angstrom2": 88.8, "formula": "Pd72Si106V27", "electron_barrier_eV": 0.59, "hole_barrier_eV": 0.53, "interface_energy_J_per_m2": -0.69, "rough_electron_barriers_at_the_semiconductors_upper_and_lower_faces_from_the_field_in_its_middle_eV": [0.47, 0.71], "depth_of_the_deepest_atom_whose_bonding_differs_from_the_bulks_angstrom": 5.4, "k_mesh": [4, 2, 1], "largest_force_eV_per_angstrom": 0.05, "relaxation_settled": true, "thickest_mixed_layer_angstrom": 4.9, "contact_atoms": 99, "contact_atoms_over_3.6_angstrom_from_the_semiconductors": 34, "structure_from_the_learned_potential": {"lattice_angstrom": [[7.693, 0.0, 0.0], [0.0, 11.539, 0.0], [-0.169, -0.304, 38.427]], "species": ["V", "V", "V", "V", "V", "V", "V", "V", "V", "Si", "Si", "Pd", "Pd", "Pd", "Pd", "Pd", "Pd", "Pd", "Si", "Si", "Si", "Si", "Pd", "Pd", "Si", "Si", "Pd", "Pd", "Pd", "Pd", "Pd", "Pd", "Si", "Pd", "Pd", "Si", "Pd", "Si", "Si", "Si", "Si", "Si", "Si", "Si", "Si", "Si", "Si", "Si", "Si", "Si", "Si", "Si", "Si", "Si", "Si", "Si", "Si", "Si", "Si", "Si", "Si", "Si", "Si", "Si", "Si", "Si", "Si", "Si", "Si", "Si", "Si", "Si", "Si", "Si", "Si", "Si", "Si", "Si", "Si", "Si", "Si", "Si", "Si", "Si", "Si", "Si", "Si", "Si", "Si", "Si", "Si", "Si", "Si", "Si", "Si", "Si", "Si", "Si", "Si", "Si", "Si", "Si", "Si", "Si", "Si", "Si", "Si", "Si", "Si", "Si", "Si", "Si", "Si", "Si", "Si", "Si", "Si", "Pd", "Si", "Si", "Si", "Si", "Si", "Pd", "Si", "Si", "Pd", "Si", "Si", "Pd", "Pd", "Pd", "Si", "Pd", "Pd", "Pd", "Pd", "Pd", "Pd", "Si", "Pd", "Pd", "Pd", "Pd", "Pd", "Pd", "Si", "Si", "Si", "Si", "Si", "V", "V", "V", "V", "V", "V", "V", "V", "V", "Pd", "Pd", "Pd", "Pd", "Pd", "Pd", "Pd", "Pd", "Pd", "Pd", "Pd", "Pd", "Pd", "Pd", "Pd", "Pd", "Pd", "Pd", "V", "V", "V", "V", "V", "V", "V", "V", "V", "Pd", "Pd", "Pd", "Pd", "Pd", "Pd", "Pd", "Pd", "Pd", "Pd", "Pd", "Pd", "Pd", "Pd", "Pd", "Pd", "Pd", "Pd"], "cartesian_positions_angstrom": [[2.53, 4.434, -15.529], [4.226, 10.98, -15.577], [3.41, 1.709, -15.59], [5.047, 8.324, -15.446], [5.862, 5.551, -15.341], [7.622, 0.551, -15.222], [1.668, 7.058, -15.196], [6.823, 3.134, -15.148], [0.748, 9.374, -15.149], [2.146, 0.002, -14.265], [5.416, 1.143, -14.119], [0.394, 5.059, -13.764], [3.22, 9.318, -13.818], [5.984, 10.23, -13.776], [1.604, 2.446, -13.786], [4.436, 3.329, -13.818], [3.965, 6.63, -13.595], [6.698, 7.518, -13.547], [2.632, 4.656, -13.111], [1.305, 8.059, -12.914], [5.856, 5.026, -12.893], [7.472, 1.238, -12.858], [0.836, 10.47, -12.636], [3.737, 0.517, -12.529], [4.937, 8.735, -12.15], [0.11, 4.252, -11.447], [1.958, 6.178, -11.464], [5.323, 6.621, -11.102], [2.556, 3.3, -11.106], [2.723, 8.814, -11.014], [5.337, 3.445, -11.053], [7.511, 8.478, -10.876], [7.222, 11.256, -10.843], [0.075, 2.032, -10.524], [5.019, 10.527, -10.514], [3.975, 1.453, -10.286], [1.996, 11.385, -10.142], [3.749, 5.164, -10.093], [7.599, 6.164, -10.028], [5.915, 1.924, -8.954], [1.232, 9.444, -8.971], [1.88, 2.013, -8.931], [6.388, 9.548, -8.772], [1.886, 5.796, -8.744], [5.686, 5.778, -8.716], [1.905, -0.019, -7.603], [5.856, 11.533, -7.536], [5.766, 3.785, -7.479], [1.904, 7.737, -7.466], [1.886, 3.837, -7.446], [5.744, 7.72, -7.423], [3.859, -0.027, -6.216], [3.838, 3.839, -6.121], [3.82, 7.735, -6.109], [0.044, 0.017, -6.136], [-0.024, 3.839, -6.098], [-0.008, 7.675, -6.091], [3.846, 1.923, -4.76], [3.846, 5.77, -4.76], [3.846, 9.616, -4.76], [0.0, 1.923, -4.76], [0.0, 5.77, -4.76], [0.0, 9.616, -4.76], [5.77, 9.616, -3.4], [5.77, 1.923, -3.4], [5.77, 5.77, -3.4], [1.923, 9.616, -3.4], [1.923, 1.923, -3.4], [1.923, 5.77, -3.4], [5.77, 11.539, -2.04], [5.77, 3.846, -2.04], [5.77, 7.693, -2.04], [1.923, 11.539, -2.04], [1.923, 3.846, -2.04], [1.923, 7.693, -2.04], [0.0, 7.693, -0.68], [0.0, 0.0, -0.68], [0.0, 3.846, -0.68], [3.846, 7.693, -0.68], [3.846, 0.0, -0.68], [3.846, 3.846, -0.68], [0.0, 9.616, 0.68], [0.0, 1.923, 0.68], [0.0, 5.77, 0.68], [3.846, 9.616, 0.68], [3.846, 1.923, 0.68], [3.846, 5.77, 0.68], [1.923, 5.77, 2.04], [1.923, 9.616, 2.04], [1.923, 1.923, 2.04], [5.77, 5.77, 2.04], [5.77, 9.616, 2.04], [5.77, 1.923, 2.04], [1.923, 7.693, 3.4], [1.923, 11.539, 3.4], [1.923, 3.846, 3.4], [5.77, 7.693, 3.4], [5.77, 11.539, 3.4], [5.77, 3.846, 3.4], [3.846, 3.846, 4.76], [3.846, 7.693, 4.76], [3.846, 0.0, 4.76], [0.0, 3.846, 4.76], [0.0, 7.693, 4.76], [0.0, 0.0, 4.76], [3.873, 5.764, 6.073], [3.836, 9.613, 6.112], [3.824, 1.919, 6.124], [7.687, 5.76, 6.09], [7.702, 9.646, 6.194], [7.684, 1.905, 6.171], [1.948, 5.747, 7.377], [5.77, 5.752, 7.431], [5.714, 9.656, 7.535], [1.995, 9.676, 7.565], [5.738, 2.015, 7.553], [1.913, 1.945, 7.577], [0.006, 0.609, 8.62], [1.934, 7.614, 8.732], [5.639, 7.63, 8.827], [5.202, 0.042, 8.863], [2.028, 3.972, 8.879], [5.633, 3.955, 8.959], [3.702, 1.994, 9.304], [2.347, 11.419, 9.208], [-0.008, 7.805, 9.992], [6.455, 9.869, 10.05], [7.649, 4.514, 10.208], [3.911, 7.055, 10.356], [1.032, 2.423, 10.512], [3.798, 4.62, 10.407], [2.52, 8.986, 10.657], [6.55, 0.745, 10.94], [4.088, 11.237, 11.001], [1.53, 6.275, 11.174], [6.189, 6.209, 11.21], [1.029, 11.293, 11.193], [6.076, 3.089, 11.43], [3.368, 2.088, 12.113], [2.062, 4.068, 12.073], [4.856, 8.576, 12.158], [0.247, 8.752, 12.188], [3.738, 6.014, 12.981], [0.013, 4.79, 13.122], [5.668, 0.877, 13.166], [0.783, 1.938, 13.212], [2.682, 8.647, 13.186], [4.612, 3.659, 13.325], [1.967, 11.184, 13.342], [6.273, 10.033, 13.413], [6.826, 7.113, 13.428], [4.034, 10.491, 14.487], [1.487, 6.787, 14.441], [2.323, 4.001, 14.512], [3.239, 1.479, 14.613], [6.588, 2.938, 14.727], [0.686, 9.309, 14.747], [4.826, 7.876, 14.747], [5.686, 5.37, 14.805], [7.568, 0.146, 14.81], [2.009, 11.176, 16.029], [6.139, 9.816, 15.969], [2.776, 8.583, 15.983], [1.093, 2.194, 15.953], [5.337, 0.87, 15.926], [0.288, 4.791, 15.904], [4.404, 3.409, 15.964], [7.069, 7.315, 15.97], [3.479, 5.969, 15.891], [7.471, 0.24, 17.47], [4.091, 10.496, 17.544], [0.629, 9.235, 17.513], [6.622, 2.83, 17.457], [3.222, 1.53, 17.529], [5.721, 5.361, 17.479], [2.336, 4.094, 17.554], [4.878, 7.898, 17.535], [1.5, 6.69, 17.556], [5.341, 0.94, 18.851], [1.927, 11.104, 18.851], [6.19, 9.843, 18.855], [4.48, 3.459, 18.889], [1.068, 2.142, 18.819], [3.614, 5.996, 18.916], [0.187, 4.774, 18.81], [2.771, 8.588, 18.907], [7.023, 7.276, 18.84], [7.478, 0.24, 20.127], [4.081, 10.524, 20.232], [0.588, 9.16, 20.19], [6.685, 2.864, 20.156], [3.178, 1.505, 20.213], [5.786, 5.409, 20.216], [2.294, 4.062, 20.229], [4.926, 7.968, 20.263], [1.447, 6.623, 20.253], [5.473, 0.957, 21.687], [1.794, 11.074, 21.69], [6.276, 9.88, 21.818], [4.523, 3.459, 21.736], [0.997, 2.142, 21.812], [3.629, 6.045, 21.811], [0.172, 4.732, 21.868], [2.723, 8.576, 21.81], [7.026, 7.271, 21.917]]}, "structure_relaxed_in_r2scan": {"lattice_angstrom": [[7.693, 0.0, 0.0], [0.0, 11.539, 0.0], [-0.135, -0.346, 38.401]], "species": ["V", "V", "V", "V", "V", "V", "V", "V", "V", "Si", "Si", "Pd", "Pd", "Pd", "Pd", "Pd", "Pd", "Pd", "Si", "Si", "Si", "Si", "Pd", "Pd", "Si", "Si", "Pd", "Pd", "Pd", "Pd", "Pd", "Pd", "Si", "Pd", "Pd", "Si", "Pd", "Si", "Si", "Si", "Si", "Si", "Si", "Si", "Si", "Si", "Si", "Si", "Si", "Si", "Si", "Si", "Si", "Si", "Si", "Si", "Si", "Si", "Si", "Si", "Si", "Si", "Si", "Si", "Si", "Si", "Si", "Si", "Si", "Si", "Si", "Si", "Si", "Si", "Si", "Si", "Si", "Si", "Si", "Si", "Si", "Si", "Si", "Si", "Si", "Si", "Si", "Si", "Si", "Si", "Si", "Si", "Si", "Si", "Si", "Si", "Si", "Si", "Si", "Si", "Si", "Si", "Si", "Si", "Si", "Si", "Si", "Si", "Si", "Si", "Si", "Si", "Si", "Si", "Si", "Si", "Si", "Pd", "Si", "Si", "Si", "Si", "Si", "Pd", "Si", "Si", "Pd", "Si", "Si", "Pd", "Pd", "Pd", "Si", "Pd", "Pd", "Pd", "Pd", "Pd", "Pd", "Si", "Pd", "Pd", "Pd", "Pd", "Pd", "Pd", "Si", "Si", "Si", "Si", "Si", "V", "V", "V", "V", "V", "V", "V", "V", "V", "Pd", "Pd", "Pd", "Pd", "Pd", "Pd", "Pd", "Pd", "Pd", "Pd", "Pd", "Pd", "Pd", "Pd", "Pd", "Pd", "Pd", "Pd", "V", "V", "V", "V", "V", "V", "V", "V", "V", "Pd", "Pd", "Pd", "Pd", "Pd", "Pd", "Pd", "Pd", "Pd", "Pd", "Pd", "Pd", "Pd", "Pd", "Pd", "Pd", "Pd", "Pd"], "cartesian_positions_angstrom": [[2.499, 4.494, -15.461], [4.174, 11.015, -15.533], [3.371, 1.684, -15.57], [5.013, 8.371, -15.391], [5.851, 5.574, -15.333], [7.58, 0.641, -15.25], [1.636, 7.058, -15.229], [6.753, 3.218, -15.12], [0.709, 9.4, -15.146], [2.061, -0.003, -14.266], [5.398, 1.202, -14.131], [0.443, 5.103, -13.742], [3.149, 9.281, -13.859], [6.018, 10.286, -13.745], [1.55, 2.454, -13.791], [4.37, 3.377, -13.835], [3.93, 6.525, -13.572], [6.665, 7.503, -13.523], [2.569, 4.567, -12.902], [1.252, 8.023, -12.931], [5.897, 4.993, -12.91], [7.457, 1.16, -12.853], [0.871, 10.439, -12.567], [3.751, 0.419, -12.613], [4.864, 8.627, -12.29], [0.084, 4.207, -11.418], [1.943, 6.262, -11.376], [5.312, 6.581, -11.126], [2.603, 2.958, -11.068], [2.708, 8.88, -11.079], [5.341, 3.323, -11.111], [7.541, 8.45, -10.831], [7.167, 11.191, -10.859], [0.036, 1.96, -10.542], [5.015, 10.366, -10.608], [4.161, 1.241, -10.384], [2.05, 11.449, -10.112], [3.717, 5.024, -10.188], [7.582, 6.1, -9.999], [5.951, 1.896, -8.908], [1.286, 9.456, -8.971], [1.764, 2.034, -8.895], [6.408, 9.555, -8.776], [1.912, 5.8, -8.762], [5.614, 5.778, -8.751], [1.924, -0.019, -7.598], [5.881, 11.518, -7.504], [5.75, 3.786, -7.497], [1.919, 7.736, -7.475], [1.869, 3.853, -7.446], [5.748, 7.718, -7.445], [3.872, -0.024, -6.2], [3.83, 3.835, -6.126], [3.83, 7.738, -6.109], [0.062, 0.013, -6.12], [-0.046, 3.847, -6.101], [-0.003, 7.674, -6.106], [3.846, 1.923, -4.76], [3.846, 5.77, -4.76], [3.846, 9.616, -4.76], [0.0, 1.923, -4.76], [0.0, 5.77, -4.76], [0.0, 9.616, -4.76], [5.77, 9.616, -3.4], [5.77, 1.923, -3.4], [5.77, 5.77, -3.4], [1.923, 9.616, -3.4], [1.923, 1.923, -3.4], [1.923, 5.77, -3.4], [5.77, 11.539, -2.04], [5.77, 3.846, -2.04], [5.77, 7.693, -2.04], [1.923, 11.539, -2.04], [1.923, 3.846, -2.04], [1.923, 7.693, -2.04], [0.0, 7.693, -0.68], [0.0, 0.0, -0.68], [0.0, 3.846, -0.68], [3.846, 7.693, -0.68], [3.846, 0.0, -0.68], [3.846, 3.846, -0.68], [0.0, 9.616, 0.68], [0.0, 1.923, 0.68], [0.0, 5.77, 0.68], [3.846, 9.616, 0.68], [3.846, 1.923, 0.68], [3.846, 5.77, 0.68], [1.923, 5.77, 2.04], [1.923, 9.616, 2.04], [1.923, 1.923, 2.04], [5.77, 5.77, 2.04], [5.77, 9.616, 2.04], [5.77, 1.923, 2.04], [1.923, 7.693, 3.4], [1.923, 11.539, 3.4], [1.923, 3.846, 3.4], [5.77, 7.693, 3.4], [5.77, 11.539, 3.4], [5.77, 3.846, 3.4], [3.846, 3.846, 4.76], [3.846, 7.693, 4.76], [3.846, 0.0, 4.76], [0.0, 3.846, 4.76], [0.0, 7.693, 4.76], [0.0, 0.0, 4.76], [3.876, 5.762, 6.078], [3.852, 9.614, 6.112], [3.83, 1.919, 6.124], [7.693, 5.755, 6.098], [7.716, 9.647, 6.192], [7.685, 1.913, 6.149], [1.954, 5.769, 7.397], [5.773, 5.746, 7.447], [5.734, 9.678, 7.533], [2.007, 9.684, 7.554], [5.743, 2.053, 7.553], [1.899, 1.997, 7.556], [0.026, 0.671, 8.613], [2.003, 7.643, 8.756], [5.659, 7.643, 8.808], [5.272, 0.091, 8.857], [2.026, 3.979, 8.87], [5.651, 3.952, 8.993], [3.678, 2.017, 9.262], [2.314, 11.422, 9.182], [0.023, 7.809, 9.959], [6.494, 9.912, 10.036], [7.66, 4.606, 10.27], [3.927, 7.141, 10.33], [1.022, 2.497, 10.478], [3.804, 4.684, 10.4], [2.491, 9.04, 10.733], [6.536, 0.756, 11.014], [4.089, 11.294, 10.904], [1.597, 6.356, 11.2], [6.218, 6.288, 11.224], [1.044, 11.373, 11.208], [6.08, 3.104, 11.435], [3.355, 2.14, 12.082], [2.042, 4.111, 12.042], [4.847, 8.582, 12.183], [0.179, 8.752, 12.189], [3.782, 5.94, 13.002], [0.035, 4.829, 13.148], [5.579, 0.858, 13.199], [0.782, 1.931, 13.21], [2.668, 8.646, 13.215], [4.636, 3.599, 13.368], [1.944, 11.169, 13.384], [6.242, 10.038, 13.46], [6.803, 7.112, 13.475], [4.022, 10.443, 14.538], [1.476, 6.817, 14.426], [2.343, 3.957, 14.488], [3.204, 1.493, 14.617], [6.58, 2.933, 14.768], [0.646, 9.302, 14.767], [4.828, 7.91, 14.769], [5.711, 5.318, 14.831], [7.535, 0.163, 14.807], [1.985, 11.172, 16.022], [6.13, 9.813, 16.001], [2.753, 8.565, 15.972], [1.087, 2.204, 15.955], [5.301, 0.855, 15.942], [0.31, 4.784, 15.924], [4.381, 3.39, 15.945], [7.069, 7.296, 15.993], [3.475, 5.955, 15.865], [7.462, 0.242, 17.469], [4.058, 10.482, 17.554], [0.626, 9.22, 17.517], [6.607, 2.824, 17.457], [3.192, 1.517, 17.541], [5.694, 5.344, 17.472], [2.362, 4.102, 17.575], [4.862, 7.893, 17.536], [1.522, 6.681, 17.574], [5.328, 0.945, 18.846], [1.907, 11.081, 18.87], [6.181, 9.851, 18.861], [4.486, 3.416, 18.92], [1.054, 2.18, 18.825], [3.611, 6.015, 18.954], [0.19, 4.782, 18.815], [2.759, 8.595, 18.935], [7.032, 7.232, 18.839], [7.465, 0.246, 20.145], [4.088, 10.517, 20.254], [0.555, 9.147, 20.205], [6.68, 2.864, 20.176], [3.151, 1.499, 20.233], [5.778, 5.388, 20.218], [2.304, 4.08, 20.254], [4.941, 7.958, 20.277], [1.438, 6.625, 20.284], [5.458, 0.961, 21.686], [1.783, 11.062, 21.673], [6.266, 9.878, 21.847], [4.492, 3.445, 21.747], [1.005, 2.161, 21.824], [3.645, 6.041, 21.831], [0.177, 4.729, 21.877], [2.723, 8.574, 21.795], [7.008, 7.26, 21.931]]}}, {"contact_face": "(011)", "contact_strains_percent": [5.4, -5.3], "area_angstrom2": 74.0, "formula": "Pd50Si91V18", "electron_barrier_eV": 0.63, "hole_barrier_eV": 0.49, "interface_energy_J_per_m2": -0.69, "rough_electron_barriers_at_the_semiconductors_upper_and_lower_faces_from_the_field_in_its_middle_eV": [0.56, 0.71], "k_mesh": [4, 4, 1], "largest_force_eV_per_angstrom": 0.074, "relaxation_settled": true, "thickest_mixed_layer_angstrom": 3.8, "contact_atoms": 68, "contact_atoms_over_3.6_angstrom_from_the_semiconductors": 19, "structure_from_the_learned_potential": {"lattice_angstrom": [[3.846, 7.693, 0.0], [-7.693, 3.846, 0.0], [3.497, 1.025, 36.601]], "species": ["V", "V", "V", "V", "V", "V", "Si", "Si", "Si", "Pd", "Pd", "Pd", "Pd", "Si", "Pd", "Pd", "Si", "Pd", "Si", "Si", "Pd", "Pd", "Si", "Pd", "Pd", "Pd", "Si", "Pd", "Si", "Si", "Si", "Si", "Si", "Si", "Si", "Si", "Si", "Si", "Si", "Si", "Si", "Si", "Si", "Si", "Si", "Si", "Si", "Si", "Si", "Si", "Si", "Si", "Si", "Si", "Si", "Si", "Si", "Si", "Si", "Si", "Si", "Si", "Si", "Si", "Si", "Si", "Si", "Si", "Si", "Si", "Si", "Si", "Si", "Si", "Si", "Si", "Si", "Si", "Si", "Si", "Si", "Si", "Si", "Si", "Si", "Si", "Si", "Si", "Si", "Si", "Si", "Si", "Si", "Si", "Si", "Si", "Si", "Si", "Si", "Pd", "Si", "Si", "Si", "Si", "Pd", "Si", "Pd", "Pd", "Pd", "Pd", "Si", "Pd", "Pd", "Si", "Si", "Pd", "Si", "Pd", "Pd", "Pd", "Pd", "Si", "Si", "V", "V", "V", "V", "V", "V", "Pd", "Pd", "Pd", "Pd", "Pd", "Pd", "Pd", "Pd", "Pd", "Pd", "Pd", "Pd", "V", "V", "V", "V", "V", "V", "Pd", "Pd", "Pd", "Pd", "Pd", "Pd", "Pd", "Pd", "Pd", "Pd", "Pd", "Pd"], "cartesian_positions_angstrom": [[-1.643, 9.334, -14.97], [-1.134, 0.898, -14.859], [-3.081, 6.849, -14.902], [0.185, 3.839, -14.791], [1.477, 6.247, -14.776], [-4.156, 4.418, -14.639], [-6.41, 3.572, -13.73], [0.439, 8.404, -13.755], [-5.365, 7.026, -13.643], [-1.132, 5.664, -13.455], [-3.846, 9.221, -13.356], [-2.309, 2.868, -13.281], [0.369, 1.778, -12.879], [-1.826, 7.936, -12.942], [1.312, 5.226, -12.461], [-3.643, 6.039, -12.376], [-4.367, 3.746, -12.174], [2.13, 7.852, -12.032], [-0.576, 3.79, -11.945], [-0.093, 7.064, -11.378], [-2.811, 11.008, -11.216], [-5.864, 6.953, -10.898], [-4.768, 9.589, -10.741], [-0.093, 9.374, -10.66], [-2.797, 8.236, -10.742], [-2.574, 4.035, -10.556], [0.022, 1.531, -10.374], [-0.052, 5.144, -10.012], [-3.754, 6.099, -9.956], [-2.031, 1.892, -9.142], [-1.78, 9.635, -9.035], [-5.787, 5.812, -8.756], [1.798, 5.797, -8.702], [-1.815, 5.787, -8.673], [-1.927, 3.744, -7.531], [1.899, 7.794, -7.532], [-5.769, 3.804, -7.555], [-1.89, 7.802, -7.476], [1.901, 3.864, -7.385], [0.023, 7.718, -6.113], [-3.853, 3.825, -6.15], [-3.817, 7.704, -6.107], [-7.699, 3.851, -6.166], [-0.04, 3.832, -6.094], [0.0, 9.616, -4.76], [-3.846, 5.77, -4.76], [-3.846, 9.616, -4.76], [0.0, 1.923, -4.76], [0.0, 5.77, -4.76], [1.923, 5.77, -3.4], [-1.923, 1.923, -3.4], [-1.923, 5.77, -3.4], [-1.923, 9.616, -3.4], [-5.77, 5.77, -3.4], [1.923, 7.693, -2.04], [-1.923, 3.846, -2.04], [-1.923, 7.693, -2.04], [-5.77, 3.846, -2.04], [-5.77, 7.693, -2.04], [-3.846, 7.693, -0.68], [-7.693, 3.846, -0.68], [0.0, 3.846, -0.68], [0.0, 7.693, -0.68], [-3.846, 3.846, -0.68], [-3.846, 9.616, 0.68], [0.0, 1.923, 0.68], [0.0, 5.77, 0.68], [0.0, 9.616, 0.68], [-3.846, 5.77, 0.68], [-1.923, 5.77, 2.04], [-1.923, 9.616, 2.04], [-5.77, 5.77, 2.04], [1.923, 5.77, 2.04], [-1.923, 1.923, 2.04], [-1.923, 7.693, 3.4], [-5.77, 3.846, 3.4], [-5.77, 7.693, 3.4], [1.923, 7.693, 3.4], [-1.923, 3.846, 3.4], [0.0, 3.846, 4.76], [0.0, 7.693, 4.76], [-3.846, 3.846, 4.76], [-3.846, 7.693, 4.76], [-3.846, 11.539, 4.76], [-0.003, 5.757, 6.118], [0.033, 9.618, 6.168], [-3.88, 5.771, 6.133], [-3.86, 9.62, 6.094], [0.011, 1.925, 6.106], [-1.961, 9.645, 7.467], [1.93, 5.762, 7.467], [-1.942, 5.734, 7.473], [-5.811, 5.8, 7.534], [-1.837, 1.939, 7.541], [-1.98, 7.686, 8.764], [2.056, 7.662, 8.828], [-5.848, 3.859, 8.87], [1.872, 3.898, 8.917], [-1.929, 3.85, 8.908], [-3.865, 6.788, 9.868], [-0.057, 8.495, 9.937], [0.047, 4.732, 10.279], [-4.007, 3.217, 10.295], [-3.793, 11.016, 10.412], [-1.29, 6.631, 10.995], [-3.297, 8.715, 11.08], [1.471, 6.973, 11.097], [-5.801, 4.829, 11.113], [-1.957, 3.89, 11.3], [-5.713, 7.923, 11.514], [-2.651, 1.645, 12.1], [-1.212, 8.992, 12.44], [-0.328, 0.32, 12.71], [0.763, 2.51, 12.84], [-2.396, 5.832, 12.944], [-4.015, 3.807, 13.091], [2.278, 5.767, 13.162], [-0.061, 4.968, 13.223], [-3.553, 7.991, 13.477], [0.921, 7.68, 13.807], [-1.507, 2.649, 13.875], [-2.383, 10.562, 13.885], [-4.733, 5.87, 14.016], [-1.352, 7.095, 14.966], [1.803, 3.926, 15.007], [0.588, 1.457, 15.086], [-3.954, 1.917, 15.114], [-2.419, 4.758, 15.143], [3.179, 6.615, 15.195], [0.753, 6.07, 15.999], [-3.687, 6.798, 16.08], [-0.456, 3.582, 16.17], [-4.94, 4.167, 15.836], [-1.767, 1.03, 16.134], [-2.433, 9.282, 16.06], [-4.831, 8.893, 17.29], [-1.592, 5.758, 17.328], [-6.033, 6.326, 17.299], [-2.916, 3.207, 17.284], [-7.309, 3.818, 17.292], [-0.331, 8.251, 17.267], [-2.661, 7.844, 18.461], [0.559, 4.653, 18.436], [-3.932, 5.302, 18.44], [-0.706, 2.118, 18.43], [-5.219, 2.738, 18.373], [1.802, 7.153, 18.393], [-0.566, 6.789, 19.59], [-4.932, 7.384, 19.63], [-1.787, 4.292, 19.602], [-6.294, 4.854, 19.559], [-3.046, 1.639, 19.493], [-3.734, 9.976, 19.519], [1.555, 5.71, 20.726], [-2.877, 6.42, 21.085], [0.338, 3.216, 20.793], [-4.175, 3.779, 20.735], [-0.993, 0.516, 20.771], [-1.622, 9.008, 20.712]]}, "structure_relaxed_in_r2scan": {"lattice_angstrom": [[3.846, 7.693, 0.0], [-7.693, 3.846, 0.0], [3.484, 1.035, 36.631]], "species": ["V", "V", "V", "V", "V", "V", "Si", "Si", "Si", "Pd", "Pd", "Pd", "Pd", "Si", "Pd", "Pd", "Si", "Pd", "Si", "Si", "Pd", "Pd", "Si", "Pd", "Pd", "Pd", "Si", "Pd", "Si", "Si", "Si", "Si", "Si", "Si", "Si", "Si", "Si", "Si", "Si", "Si", "Si", "Si", "Si", "Si", "Si", "Si", "Si", "Si", "Si", "Si", "Si", "Si", "Si", "Si", "Si", "Si", "Si", "Si", "Si", "Si", "Si", "Si", "Si", "Si", "Si", "Si", "Si", "Si", "Si", "Si", "Si", "Si", "Si", "Si", "Si", "Si", "Si", "Si", "Si", "Si", "Si", "Si", "Si", "Si", "Si", "Si", "Si", "Si", "Si", "Si", "Si", "Si", "Si", "Si", "Si", "Si", "Si", "Si", "Si", "Pd", "Si", "Si", "Si", "Si", "Pd", "Si", "Pd", "Pd", "Pd", "Pd", "Si", "Pd", "Pd", "Si", "Si", "Pd", "Si", "Pd", "Pd", "Pd", "Pd", "Si", "Si", "V", "V", "V", "V", "V", "V", "Pd", "Pd", "Pd", "Pd", "Pd", "Pd", "Pd", "Pd", "Pd", "Pd", "Pd", "Pd", "V", "V", "V", "V", "V", "V", "Pd", "Pd", "Pd", "Pd", "Pd", "Pd", "Pd", "Pd", "Pd", "Pd", "Pd", "Pd"], "cartesian_positions_angstrom": [[-1.67, 9.306, -14.996], [-1.106, 0.932, -14.892], [-3.017, 6.902, -14.919], [0.198, 3.846, -14.823], [1.482, 6.278, -14.789], [-4.201, 4.405, -14.617], [-6.442, 3.546, -13.766], [0.43, 8.48, -13.762], [-5.307, 6.973, -13.737], [-1.111, 5.688, -13.426], [-3.827, 9.215, -13.365], [-2.296, 2.924, -13.363], [0.453, 1.792, -12.859], [-1.816, 7.949, -12.883], [1.348, 5.124, -12.517], [-3.637, 6.088, -12.367], [-4.374, 3.788, -12.159], [2.178, 7.829, -12.138], [-0.563, 3.765, -11.985], [0.022, 7.061, -11.437], [-2.832, 11.023, -11.249], [-5.849, 6.963, -10.816], [-4.813, 9.627, -10.765], [-0.158, 9.357, -10.681], [-2.887, 8.254, -10.708], [-2.546, 3.993, -10.598], [0.005, 1.538, -10.336], [-0.053, 5.175, -10.063], [-3.762, 6.031, -9.946], [-2.073, 1.918, -9.12], [-1.779, 9.57, -9.0], [-5.791, 5.782, -8.725], [1.774, 5.793, -8.705], [-1.827, 5.75, -8.665], [-1.941, 3.73, -7.496], [1.89, 7.795, -7.54], [-5.772, 3.765, -7.553], [-1.88, 7.752, -7.46], [1.902, 3.851, -7.384], [0.025, 7.715, -6.099], [-3.866, 3.825, -6.137], [-3.819, 7.702, -6.105], [-7.704, 3.845, -6.169], [-0.042, 3.834, -6.088], [0.0, 9.616, -4.76], [-3.846, 5.77, -4.76], [-3.846, 9.616, -4.76], [0.0, 1.923, -4.76], [0.0, 5.77, -4.76], [1.923, 5.77, -3.4], [-1.923, 1.923, -3.4], [-1.923, 5.77, -3.4], [-1.923, 9.616, -3.4], [-5.77, 5.77, -3.4], [1.923, 7.693, -2.04], [-1.923, 3.846, -2.04], [-1.923, 7.693, -2.04], [-5.77, 3.846, -2.04], [-5.77, 7.693, -2.04], [-3.846, 7.693, -0.68], [-7.693, 3.846, -0.68], [0.0, 3.846, -0.68], [0.0, 7.693, -0.68], [-3.846, 3.846, -0.68], [-3.846, 9.616, 0.68], [0.0, 1.923, 0.68], [0.0, 5.77, 0.68], [0.0, 9.616, 0.68], [-3.846, 5.77, 0.68], [-1.923, 5.77, 2.04], [-1.923, 9.616, 2.04], [-5.77, 5.77, 2.04], [1.923, 5.77, 2.04], [-1.923, 1.923, 2.04], [-1.923, 7.693, 3.4], [-5.77, 3.846, 3.4], [-5.77, 7.693, 3.4], [1.923, 7.693, 3.4], [-1.923, 3.846, 3.4], [0.0, 3.846, 4.76], [0.0, 7.693, 4.76], [-3.846, 3.846, 4.76], [-3.846, 7.693, 4.76], [-3.846, 11.539, 4.76], [0.018, 5.751, 6.131], [0.006, 9.609, 6.162], [-3.865, 5.772, 6.119], [-3.867, 9.624, 6.092], [0.011, 1.924, 6.096], [-1.981, 9.616, 7.476], [1.949, 5.731, 7.514], [-1.933, 5.75, 7.459], [-5.795, 5.813, 7.496], [-1.862, 1.909, 7.506], [-1.99, 7.671, 8.795], [2.083, 7.665, 8.825], [-5.833, 3.874, 8.812], [2.039, 3.833, 8.939], [-1.91, 3.831, 8.844], [-3.735, 6.893, 10.155], [-0.08, 8.532, 9.936], [0.016, 4.611, 10.137], [-3.954, 3.244, 10.156], [-3.758, 11.17, 10.371], [-1.106, 6.545, 11.015], [-3.404, 8.961, 11.164], [1.542, 7.153, 11.12], [-5.702, 4.85, 11.118], [-1.977, 3.884, 11.303], [-5.841, 7.992, 11.493], [-2.72, 1.675, 12.148], [-1.234, 8.958, 12.42], [-0.22, 0.273, 12.768], [0.725, 2.5, 12.788], [-2.446, 5.839, 12.822], [-4.008, 3.808, 13.133], [2.281, 5.81, 13.113], [-0.075, 4.974, 13.39], [-3.584, 7.972, 13.446], [0.922, 7.671, 13.835], [-1.491, 2.617, 13.884], [-2.339, 10.537, 13.911], [-4.757, 5.883, 13.975], [-1.398, 7.042, 14.922], [1.8, 3.983, 14.998], [0.593, 1.462, 15.096], [-3.946, 1.96, 15.136], [-2.387, 4.811, 15.09], [3.15, 6.59, 15.194], [0.724, 6.076, 16.01], [-3.709, 6.812, 16.017], [-0.466, 3.602, 16.168], [-4.944, 4.204, 15.831], [-1.78, 1.04, 16.15], [-2.442, 9.298, 16.035], [-4.836, 8.897, 17.288], [-1.625, 5.776, 17.33], [-6.031, 6.355, 17.294], [-2.928, 3.217, 17.28], [-7.316, 3.838, 17.3], [-0.353, 8.262, 17.275], [-2.667, 7.876, 18.457], [0.544, 4.684, 18.453], [-3.951, 5.302, 18.433], [-0.692, 2.182, 18.416], [-5.227, 2.761, 18.363], [1.758, 7.107, 18.41], [-0.575, 6.806, 19.617], [-4.942, 7.413, 19.634], [-1.802, 4.314, 19.605], [-6.296, 4.87, 19.56], [-3.022, 1.63, 19.472], [-3.752, 9.973, 19.512], [1.531, 5.704, 20.812], [-2.895, 6.441, 21.099], [0.314, 3.198, 20.799], [-4.175, 3.803, 20.756], [-0.967, 0.523, 20.813], [-1.607, 9.052, 20.726]]}}], "notes_on_the_results": {"notes": ["in all of its cells the two crystals have mixed, so the interface isn't abrupt: the barrier there is that of the mixed layer found, and not of the contact's own crystal and face, and the interface energy includes the heat of that reaction, as far as this thin cell and short search let it go", "the search could add or remove atoms at the chemical potentials given, as if from a reservoir, and the interface energy includes what that gained; had the two crystals been their only source, with pure elements left over, the same cells would give −0.41 J/m², or less if those elements reacted in turn"]}, "run_times": ["structure search with the learned potential PET-MAD, 8 runs (89 to 205 atoms): 541 to 1,642 s each on 16 vCPUs (AMD EPYC).", "r²SCAN relaxation in our DFT code, 4 runs (139 to 205 atoms): 156 to 473 s each on 16 vCPUs (AMD EPYC).", "r²SCAN single point in our DFT code (139 atoms): 810 s on 16 vCPUs (AMD EPYC).", "r²SCAN single point in our DFT code, 3 runs (145 to 205 atoms): 202 to 346 s each on 16 vCPUs (AMD EPYC, Intel Xeon)."]}